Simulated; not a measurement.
{"series": "Guests making the same hops into vacancies of amorphous Ru₈₀P₂₀: hop 2, between sites of Ru", "what_changes": "the guest", "about": "These values are gathered from the members' own records, and the series may have further members that aren't given here. A pair of members is compared in the methods that have both. The methods disagree on it if two put it in opposite orders, each by more than any stated margin, and it's otherwise too close to tell if one is within that margin. Signs are counted likewise. A percentage is null where the mean size is within the margin. Agreement between methods doesn't show that they're right.", "quantities": [{"quantity": "the energy of putting the guest on that site, against both elements, in eV", "methods_and_checks": ["Plane-wave PAW DFT, on paths that a learned potential proposed, in cells of 100 to 120 atoms that learned potentials quenched. The other methods are single points on them, and PBEsol's and RPBE's are scaled to their own volumes. This missed its check. In 16 cases in Pd–Cu–Si and Fe–Ni–B glasses, changes between guests in the main method's mean activation over the host's own atom were set against those in measured activation energies of diffusion (as tabulated by Faupel et al., Rev. Mod. Phys., 2003). They were off by a mean of 0.92 eV, or 105% of their measured size, and 20 of the 45 over 0.3 eV had the right sign. No barrier, binding, substitution energy or vacancy's energy was checked by itself. Sites differ, and one guest's barriers in one host scatter by a median 60% of their mean."], "members": [{"member": "Li", "r²SCAN": 0.1, "PBEsol": 0.19, "RPBE": 0.08}, {"member": "Be", "r²SCAN": -0.47, "PBEsol": -0.44, "RPBE": -0.47}, {"member": "B", "r²SCAN": 0.13, "PBEsol": 0.2, "RPBE": 0.13}, {"member": "Na", "r²SCAN": 1.53, "PBEsol": 1.88, "RPBE": 1.69}, {"member": "Mg", "r²SCAN": -0.42, "PBEsol": -0.27, "RPBE": -0.35}, {"member": "Al", "r²SCAN": -1.65, "PBEsol": -1.56, "RPBE": -1.54}, {"member": "Si", "r²SCAN": -1.62, "PBEsol": -1.74, "RPBE": -1.51}, {"member": "P", "r²SCAN": -1.27, "PBEsol": -1.41, "RPBE": -1.1}, {"member": "K", "r²SCAN": 3.77, "PBEsol": 4.01, "RPBE": 4.05}, {"member": "Ti", "r²SCAN": -1.87, "PBEsol": -1.75, "RPBE": -1.68}, {"member": "V", "r²SCAN": -1.27, "PBEsol": -1.18, "RPBE": -1.15}, {"member": "Cr"}, {"member": "Mn"}, {"member": "Fe"}, {"member": "Co"}, {"member": "Ni"}, {"member": "Cu", "r²SCAN": 0.3, "PBEsol": 0.32, "RPBE": 0.3}, {"member": "Zn", "r²SCAN": -0.41, "PBEsol": -0.36, "RPBE": -0.32}, {"member": "Ga", "r²SCAN": -1.09, "PBEsol": -1.07, "RPBE": -0.95}, {"member": "Ge", "r²SCAN": -0.92, "PBEsol": -1.04, "RPBE": -0.84}, {"member": "Y", "r²SCAN": -0.78, "PBEsol": -0.63, "RPBE": -0.64}, {"member": "Zr", "r²SCAN": -1.72, "PBEsol": -1.56, "RPBE": -1.54}, {"member": "Nb", "r²SCAN": -1.28, "PBEsol": -1.17, "RPBE": -1.16}, {"member": "Mo", "r²SCAN": -0.53, "PBEsol": -0.55, "RPBE": -0.5}, {"member": "Rh", "r²SCAN": -0.09, "PBEsol": -0.09, "RPBE": -0.09}, {"member": "Pd", "r²SCAN": 0.28, "PBEsol": 0.2, "RPBE": 0.25}, {"member": "Ag", "r²SCAN": 1.19, "PBEsol": 1.12, "RPBE": 1.18}, {"member": "In", "r²SCAN": -0.29, "PBEsol": -0.12, "RPBE": -0.01}, {"member": "Sn", "r²SCAN": -0.69, "PBEsol": -0.58, "RPBE": -0.5}, {"member": "Sb", "r²SCAN": -0.58, "PBEsol": -0.57, "RPBE": -0.42}, {"member": "Hf", "r²SCAN": -1.85, "PBEsol": -1.68, "RPBE": -1.63}, {"member": "Ta", "r²SCAN": -1.5, "PBEsol": -1.36, "RPBE": -1.35}, {"member": "W", "r²SCAN": -0.58, "PBEsol": -0.61, "RPBE": -0.56}, {"member": "Re", "r²SCAN": -0.34, "PBEsol": -0.35, "RPBE": -0.3}, {"member": "Pt", "r²SCAN": -0.2, "PBEsol": -0.2, "RPBE": -0.17}, {"member": "Au", "r²SCAN": 0.73, "PBEsol": 0.68, "RPBE": 0.73}, {"member": "Bi", "r²SCAN": 0.75, "PBEsol": 0.73, "RPBE": 0.85}]}, {"quantity": "the guest's binding to the vacancy, positive where they attract, in eV", "methods_and_checks": ["Plane-wave PAW DFT, on paths that a learned potential proposed, in cells of 100 to 120 atoms that learned potentials quenched. The other methods are single points on them, and PBEsol's and RPBE's are scaled to their own volumes. This missed its check. In 16 cases in Pd–Cu–Si and Fe–Ni–B glasses, changes between guests in the main method's mean activation over the host's own atom were set against those in measured activation energies of diffusion (as tabulated by Faupel et al., Rev. Mod. Phys., 2003). They were off by a mean of 0.92 eV, or 105% of their measured size, and 20 of the 45 over 0.3 eV had the right sign. No barrier, binding, substitution energy or vacancy's energy was checked by itself. Sites differ, and one guest's barriers in one host scatter by a median 60% of their mean."], "members": [{"member": "Li", "note": "The guest's places with and without the vacancy are 1.9 Å apart, so the difference between two sites would count as binding."}, {"member": "Be", "r²SCAN": -0.07, "PBEsol": -0.06, "RPBE": -0.07}, {"member": "B", "note": "Its record lists a doubt.", "r²SCAN": 0.02, "PBEsol": -0.01, "RPBE": 0.02}, {"member": "Na", "note": "The guest's places with and without the vacancy are 1.6 Å apart, so the difference between two sites might count as binding."}, {"member": "Mg", "r²SCAN": 0.74, "PBEsol": 0.84, "RPBE": 0.72}, {"member": "Al", "r²SCAN": 0.22, "PBEsol": 0.25, "RPBE": 0.2}, {"member": "Si", "r²SCAN": -0.05, "PBEsol": -0.03, "RPBE": -0.05}, {"member": "P", "r²SCAN": 0.03, "PBEsol": 0.04, "RPBE": 0.03}, {"member": "K", "note": "The guest's places with and without the vacancy are 1.0 Å apart, so the difference between two sites might count as binding."}, {"member": "Ti", "r²SCAN": 0.49, "PBEsol": 0.47, "RPBE": 0.45}, {"member": "V", "r²SCAN": 0.14, "PBEsol": 0.09, "RPBE": 0.1}, {"member": "Cr"}, {"member": "Mn"}, {"member": "Fe"}, {"member": "Co"}, {"member": "Ni"}, {"member": "Cu", "r²SCAN": 0.19, "PBEsol": 0.19, "RPBE": 0.22}, {"member": "Zn", "r²SCAN": 0.32, "PBEsol": 0.31, "RPBE": 0.35}, {"member": "Ga", "r²SCAN": 0.29, "PBEsol": 0.3, "RPBE": 0.31}, {"member": "Ge", "r²SCAN": 0.27, "PBEsol": 0.29, "RPBE": 0.28}, {"member": "Y", "note": "The guest's places with and without the vacancy are 1.6 Å apart, so the difference between two sites might count as binding."}, {"member": "Zr", "note": "The pair falls from its start with hardly any barrier, so that is no resting place."}, {"member": "Nb", "r²SCAN": 0.61, "PBEsol": 0.59, "RPBE": 0.52}, {"member": "Mo", "r²SCAN": 0.3, "PBEsol": 0.26, "RPBE": 0.23}, {"member": "Rh", "r²SCAN": 0.12, "PBEsol": 0.12, "RPBE": 0.13}, {"member": "Pd", "r²SCAN": 0.41, "PBEsol": 0.41, "RPBE": 0.41}, {"member": "Ag", "r²SCAN": 0.72, "PBEsol": 0.71, "RPBE": 0.72}, {"member": "In", "r²SCAN": 0.7, "PBEsol": 0.79, "RPBE": 0.7}, {"member": "Sn", "note": "Its record lists a doubt.", "r²SCAN": 0.6, "PBEsol": 0.69, "RPBE": 0.6}, {"member": "Sb", "r²SCAN": 0.54, "PBEsol": 0.63, "RPBE": 0.54}, {"member": "Hf", "note": "The pair falls from its start with hardly any barrier, so that is no resting place."}, {"member": "Ta", "r²SCAN": 0.47, "PBEsol": 0.49, "RPBE": 0.42}, {"member": "W", "r²SCAN": 0.16, "PBEsol": 0.14, "RPBE": 0.1}, {"member": "Re", "r²SCAN": -0.01, "PBEsol": -0.01, "RPBE": -0.04}, {"member": "Pt", "r²SCAN": 0.26, "PBEsol": 0.28, "RPBE": 0.26}, {"member": "Au", "r²SCAN": 0.6, "PBEsol": 0.62, "RPBE": 0.59}, {"member": "Bi", "r²SCAN": 1.09, "PBEsol": 1.2, "RPBE": 1.08}]}, {"quantity": "the hop's barrier, in eV", "methods_and_checks": ["Plane-wave PAW DFT, on paths that a learned potential proposed, in cells of 100 to 120 atoms that learned potentials quenched. The other methods are single points on them, and PBEsol's and RPBE's are scaled to their own volumes. This missed its check. In 16 cases in Pd–Cu–Si and Fe–Ni–B glasses, changes between guests in the main method's mean activation over the host's own atom were set against those in measured activation energies of diffusion (as tabulated by Faupel et al., Rev. Mod. Phys., 2003). They were off by a mean of 0.92 eV, or 105% of their measured size, and 20 of the 45 over 0.3 eV had the right sign. No barrier, binding, substitution energy or vacancy's energy was checked by itself. Sites differ, and one guest's barriers in one host scatter by a median 60% of their mean."], "members": [{"member": "Li", "note": "From both sites the guest relaxed to within 1 Å of one place, so it makes no hop between them."}, {"member": "Be", "r²SCAN": 0.7, "PBEsol": 0.6, "RPBE": 0.65}, {"member": "B", "note": "Its record lists a doubt.", "r²SCAN": 1.26, "PBEsol": 1.26, "RPBE": 1.17}, {"member": "Na", "note": "From both sites the guest relaxed to within 1 Å of one place, so it makes no hop between them."}, {"member": "Mg", "note": "The guest hardly rests at its start, as its path rises by under 0.05 eV, on the band or in the single points."}, {"member": "Al", "r²SCAN": 0.57, "PBEsol": 0.4, "RPBE": 0.47}, {"member": "Si", "r²SCAN": 1.11, "PBEsol": 0.95, "RPBE": 0.99}, {"member": "P", "r²SCAN": 1.15, "PBEsol": 1.14, "RPBE": 1.06}, {"member": "K", "note": "From both sites the guest relaxed to within 1 Å of one place, so it makes no hop between them."}, {"member": "Ti", "r²SCAN": 0.19, "PBEsol": 0.04, "RPBE": 0.1}, {"member": "V", "r²SCAN": 0.53, "PBEsol": 0.44, "RPBE": 0.46}, {"member": "Cr"}, {"member": "Mn"}, {"member": "Fe"}, {"member": "Co"}, {"member": "Ni"}, {"member": "Cu", "r²SCAN": 0.3, "PBEsol": 0.26, "RPBE": 0.24}, {"member": "Zn", "note": "From both sites the guest relaxed to within 1 Å of one place, so it makes no hop between them."}, {"member": "Ga", "r²SCAN": 0.64, "PBEsol": 0.51, "RPBE": 0.52}, {"member": "Ge", "r²SCAN": 0.91, "PBEsol": 0.76, "RPBE": 0.77}, {"member": "Y", "note": "From both sites the guest relaxed to within 1 Å of one place, so it makes no hop between them."}, {"member": "Zr", "note": "The guest hardly rests at its start, as its path rises by under 0.05 eV, on the band or in the single points."}, {"member": "Nb", "r²SCAN": 0.25, "PBEsol": 0.09, "RPBE": 0.16}, {"member": "Mo", "r²SCAN": 0.55, "PBEsol": 0.39, "RPBE": 0.43}, {"member": "Ru", "r²SCAN": 0.57, "PBEsol": 0.5, "RPBE": 0.5}, {"member": "Rh", "r²SCAN": 0.38, "PBEsol": 0.31, "RPBE": 0.31}, {"member": "Pd", "r²SCAN": 0.17, "PBEsol": 0.15, "RPBE": 0.13}, {"member": "Ag", "note": "The guest hardly rests at its start, as its path rises by under 0.05 eV, on the band or in the single points."}, {"member": "In", "note": "From both sites the guest relaxed to within 1 Å of one place, so it makes no hop between them."}, {"member": "Sn", "note": "Its record lists a doubt.", "r²SCAN": 0.52, "PBEsol": 0.38, "RPBE": 0.41}, {"member": "Sb", "r²SCAN": 0.74, "PBEsol": 0.58, "RPBE": 0.61}, {"member": "Hf", "note": "The guest hardly rests at its start, as its path rises by under 0.05 eV, on the band or in the single points."}, {"member": "Ta", "r²SCAN": 0.38, "PBEsol": 0.18, "RPBE": 0.27}, {"member": "W", "r²SCAN": 0.71, "PBEsol": 0.52, "RPBE": 0.58}, {"member": "Re", "r²SCAN": 0.9, "PBEsol": 0.74, "RPBE": 0.77}, {"member": "Pt", "r²SCAN": 0.39, "PBEsol": 0.34, "RPBE": 0.34}, {"member": "Au", "r²SCAN": 0.16, "PBEsol": 0.13, "RPBE": 0.13}, {"member": "Bi", "note": "From both sites the guest relaxed to within 1 Å of one place, so it makes no hop between them."}]}, {"quantity": "the energy of forming the vacancy beside the guest and making the hop, over that for the host's own atom, in eV", "methods_and_checks": ["Plane-wave PAW DFT, on paths that a learned potential proposed, in cells of 100 to 120 atoms that learned potentials quenched. The other methods are single points on them, and PBEsol's and RPBE's are scaled to their own volumes. This missed its check. In 16 cases in Pd–Cu–Si and Fe–Ni–B glasses, changes between guests in the main method's mean activation over the host's own atom were set against those in measured activation energies of diffusion (as tabulated by Faupel et al., Rev. Mod. Phys., 2003). They were off by a mean of 0.92 eV, or 105% of their measured size, and 20 of the 45 over 0.3 eV had the right sign. No barrier, binding, substitution energy or vacancy's energy was checked by itself. Sites differ, and one guest's barriers in one host scatter by a median 60% of their mean."], "members": [{"member": "Li", "note": "From both sites the guest relaxed to within 1 Å of one place, so it makes no hop between them."}, {"member": "Be", "r²SCAN": 0.2, "PBEsol": 0.16, "RPBE": 0.23}, {"member": "B", "note": "Its record lists a doubt.", "r²SCAN": 0.67, "PBEsol": 0.77, "RPBE": 0.65}, {"member": "Na", "note": "From both sites the guest relaxed to within 1 Å of one place, so it makes no hop between them."}, {"member": "Mg", "note": "The guest hardly rests at its start, as its path rises by under 0.05 eV, on the band or in the single points."}, {"member": "Al", "r²SCAN": -0.21, "PBEsol": -0.34, "RPBE": -0.23}, {"member": "Si", "r²SCAN": 0.59, "PBEsol": 0.49, "RPBE": 0.54}, {"member": "P", "r²SCAN": 0.55, "PBEsol": 0.6, "RPBE": 0.53}, {"member": "K", "note": "From both sites the guest relaxed to within 1 Å of one place, so it makes no hop between them."}, {"member": "Ti", "r²SCAN": -0.87, "PBEsol": -0.93, "RPBE": -0.84}, {"member": "V", "r²SCAN": -0.17, "PBEsol": -0.15, "RPBE": -0.14}, {"member": "Cr"}, {"member": "Mn"}, {"member": "Fe"}, {"member": "Co"}, {"member": "Ni"}, {"member": "Cu", "r²SCAN": -0.46, "PBEsol": -0.43, "RPBE": -0.48}, {"member": "Zn", "note": "From both sites the guest relaxed to within 1 Å of one place, so it makes no hop between them."}, {"member": "Ga", "r²SCAN": -0.22, "PBEsol": -0.29, "RPBE": -0.28}, {"member": "Ge", "r²SCAN": 0.07, "PBEsol": -0.03, "RPBE": -0.01}, {"member": "Y", "note": "From both sites the guest relaxed to within 1 Å of one place, so it makes no hop between them."}, {"member": "Zr", "note": "The guest hardly rests at its start, as its path rises by under 0.05 eV, on the band or in the single points."}, {"member": "Nb", "r²SCAN": -0.92, "PBEsol": -1.0, "RPBE": -0.85}, {"member": "Mo", "r²SCAN": -0.32, "PBEsol": -0.37, "RPBE": -0.29}, {"member": "Rh", "r²SCAN": -0.31, "PBEsol": -0.31, "RPBE": -0.31}, {"member": "Pd", "r²SCAN": -0.81, "PBEsol": -0.77, "RPBE": -0.78}, {"member": "Ag", "note": "The guest hardly rests at its start, as its path rises by under 0.05 eV, on the band or in the single points."}, {"member": "In", "note": "From both sites the guest relaxed to within 1 Å of one place, so it makes no hop between them."}, {"member": "Sn", "note": "Its record lists a doubt.", "r²SCAN": -0.65, "PBEsol": -0.81, "RPBE": -0.68}, {"member": "Sb", "r²SCAN": -0.36, "PBEsol": -0.55, "RPBE": -0.43}, {"member": "Hf", "note": "The guest hardly rests at its start, as its path rises by under 0.05 eV, on the band or in the single points."}, {"member": "Ta", "r²SCAN": -0.66, "PBEsol": -0.8, "RPBE": -0.65}, {"member": "W", "r²SCAN": -0.01, "PBEsol": -0.12, "RPBE": -0.02}, {"member": "Re", "r²SCAN": 0.34, "PBEsol": 0.26, "RPBE": 0.32}, {"member": "Pt", "r²SCAN": -0.43, "PBEsol": -0.44, "RPBE": -0.41}, {"member": "Au", "r²SCAN": -1.0, "PBEsol": -0.98, "RPBE": -0.96}, {"member": "Bi", "note": "From both sites the guest relaxed to within 1 Å of one place, so it makes no hop between them."}]}]}